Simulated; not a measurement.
{"formula": "CuCr4O12", "space_group": "C2", "property": "Bader charges", "method": {"name": "r²SCAN+U (U = 3 eV on Cu and 1 eV on Cr), with Bader's analysis of the density", "program": "our DFT code", "known_error": "In our tests on over 100 crystals, our DFT code's and VASP's mean charges of an element differed by 0.01 e in the median, and by about 0.3 e at most, in perchlorates, where our DFT code's match a calculation with all the electrons."}, "notes": ["Sites are numbered by element in the order of the structure's list, and are given only where an element's atoms differ by 0.05 e or more.", "A Bader charge is not an oxidation state: in a salt it's usually smaller, and in an alloy it also counts how the atoms share the space.", "Our own script averages the atoms' charges, and gives any maximum of the density on a bond between two like atoms of a non-metal or metalloid to those atoms.", "Electrons between the atoms, as in an electride, count as an atom's unless the density has a maximum there.", "The remaining notes are on the crystal's structure and ground state.", "r²SCAN+U can choose the wrong magnetic order, or give one to a crystal that really has none."], "caution": "The crystal's structure or ground state is in some doubt; see the notes after the results.", "structure": {"cell": {"a": 9.843, "b": 8.762, "c": 5.66, "beta": 107.18}, "sites": [["Cu", "2a", 0, 0.0063, 0], ["Cr", "4c", 0.2023, 0.4957, 0.4851], ["Cr", "4c", 0.2066, 0.6876, 0.9796], ["O", "4c", 0.1231, 0.1769, 0.9511], ["O", "4c", 0.1298, 0.9914, 0.405], ["O", "4c", 0.1349, 0.583, 0.7008], ["O", "4c", 0.1429, 0.8601, 0.9515], ["O", "4c", 0.1462, 0.3266, 0.4507], ["O", "4c", 0.1481, 0.587, 0.2027]], "relaxed_in": "r²SCAN+U (U = 3 eV on Cu and 1 eV on Cr)", "starting_structure": "a calculated one from the Alexandria database"}, "values": {"mean_charges_e": {"Cu": 1.29, "Cr": 2.18, "O": -0.83}, "charges_of_unlike_sites_e": {"O1": -0.78, "O2": -0.73, "O3": -0.96, "O4": -0.88, "O5": -0.68, "O6": -0.97}, "mean_basin_volumes_Å3": {"Cu": 9.4, "Cr": 7.4, "O": 15.9}}, "ground_state": {"method": "r²SCAN+U", "program": "our DFT code", "energy_above_hull_meV_per_atom": 106, "magnetic_order": "ferrimagnetic"}, "notes_on_the_results": {"notes": ["The remaining notes are on the crystal's structure and ground state.", "The crystal comes out as a metal with its U, which suits insulators: a U favours moments, and an order of charges or orbitals that would open a gap can be missed."]}, "run_times": {"this_property": ["Our DFT code, r²SCAN+U single point with Bader charges (17 atoms, 384 k-points, spin-polarised): 2.1 min on 16 vCPUs (AMD EPYC)."]}}